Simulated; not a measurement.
{"formula": "C16H16O7", "space_group": "Fdd2", "property": "band gap", "method": {"name": "HSE06, without phonons or spin–orbit coupling, but for the values that name the coupling", "program": "dft", "known_error": "In our tests on crystals of molecules or rare-gas atoms, HSE06's gap was 2 to 4.6 eV narrower than our G₀W₀'s and 3.8 narrower than one measured band gap, though 0.3 above one edge of absorption."}, "structure": {"cell": {"a": 5.751, "b": 41.629, "c": 11.213}, "sites": [["C", "16b", 0.0246, 0.1917, 0.001], ["C", "16b", 0.0532, 0.1401, 0.75], ["C", "16b", 0.0497, 0.2555, 0.5554], ["C", "16b", 0.0575, 0.4382, 0.0597], ["C", "16b", 0.073, 0.3086, 0.2931], ["C", "16b", 0.0933, 0.0459, 0.1631], ["C", "16b", 0.1104, 0.0927, 0.0151], ["C", "16b", 0.1145, 0.0091, 0.1772], ["H", "16b", 0.0526, 0.0444, 0.5145], ["H", "16b", 0.0103, 0.2494, 0.3634], ["H", "16b", 0.0106, 0.3312, 0.5448], ["H", "16b", 0.0778, 0.1152, 0.7265], ["H", "16b", 0.0662, 0.3988, 0.506], ["H", "16b", 0.0756, 0.2637, 0.071], ["H", "16b", 0.0814, 0.4458, 0.6859], ["H", "16b", 0.1211, 0.2923, 0.2209], ["O", "8a", 0, 0, 0.3771], ["O", "16b", -0.0059, 0.4072, 0.0141], ["O", "16b", 0.0132, 0.4395, 0.1839], ["O", "16b", 0.0533, 0.2151, 0.0904]], "relaxed_in": "r²SCAN+rVV10", "starting_structure": "a measured one from the Crystallography Open Database"}, "values": {"band_gap_eV": 5.8, "gap_type": "direct", "valence_top_at": "Γ", "conduction_bottom_at": "Γ", "least_direct_gap_eV": 5.8, "band_gap_with_spin_orbit_eV": 5.8}, "ground_state": {"method": "r²SCAN+rVV10", "program": "dft", "energy_above_hull_meV_per_atom": 285, "band_gap_eV": 4.77, "magnetic_order": "none"}, "notes_on_the_results": {"notes": ["Spin–orbit coupling doesn't change the gap in r²SCAN on this structure, and so is taken not to change HSE06's."]}, "run_times": {"this_property": ["HSE06 single point with band energies (78 atoms, 15 k-points, bands at 4 k-points): 46 s on 32 vCPUs (Intel Xeon).", "r²SCAN single point, 2 runs (78 atoms): 8 s (15 k-points) and 49 s (80 k-points) on 16 vCPUs.", "r²SCAN single point with band energies, 2 runs (78 atoms, 15 k-points): 11 s (bands at 4 k-points) and 50 s (bands at 32 k-points) on 16 vCPUs (Intel Xeon).", "r²SCAN+SOC single point with band energies (78 atoms, 15 k-points, with a search for the band edges over many further k-points): 6.0 min on 16 vCPUs (Intel Xeon).", "Together these used 2.5 vCPU-hours.", "Of these, the runs added for a study of the band edges with spin–orbit coupling (methods run: r²SCAN, r²SCAN+SOC) used 2.1 vCPU-hours.", "A calculation may also rest on runs that weren't added for it."]}}